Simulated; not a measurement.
{"formula": "Y2RuPt", "space_group": "P4/mmm", "property": "surface energy and work function", "of": {"face": "(1 0 0)", "termination": "half a plane of RuPt, with 2 Y at 1.73 Å beneath it as cut"}, "method": {"name": "r²SCAN on a slab", "program": "dft", "known_error": "In our r²SCAN tests, work functions were 0.2 eV too low on average and up to 0.7 (37 faces of 16 crystals), and five elements' mean surface energies within 21% of measurement; compounds' are untested."}, "notes": ["The surface stress is rough: in our test on one face of a metal, it went from 0.8 to 1.9 N/m with the mesh and the thickness.", "The cut leaves half of one plane on each side, and a face that ends in a whole plane can have very different values.", "The cut breaks 17.1 Y–Pt (3.00 Å), 17.1 Y–Ru (2.95 Å), 8.6 Pt–Pt (3.46 Å), 8.6 Ru–Pt (3.38 Å), 8.6 Ru–Ru (3.46 Å) and 8.6 Y–Y (3.46 Å) bonds per nm², for the two new faces together.", "The slab is bare and stoichiometric. A learned potential (PET-OMat) chose its cut and starting positions, from which r²SCAN relaxed it. A reconstruction may have been missed, and no other thickness was tried.", "The values leave out spin–orbit coupling."], "caution": "The crystal's structure or ground state is in some doubt; see the notes after the results.", "values": {"surface_energy_J_per_m2": 1.74, "work_function_eV": 4.1, "tensile_surface_stress_averaged_over_directions_N_per_m": 0.6, "outer_atoms_move_out_from_slab_middle_A": {"Ru": -0.53, "Pt": -0.2}}, "structure": {"cell": {"a": 3.464, "c": 6.753}, "sites": [["Y", "2g", 0, 0, 0.2443], ["Ru", "1c", 0.5, 0.5, 0], ["Pt", "1d", 0.5, 0.5, 0.5]], "relaxed_in": "r²SCAN", "starting_structure": "a calculated one from the Alexandria database", "slab": {"atoms": 40, "thickness_A": 17.3, "surface_cell": {"a": 6.75, "b": 6.93, "gamma": 90.0}}}, "ground_state": {"method": "r²SCAN", "program": "dft", "energy_above_hull_meV_per_atom": 0, "magnetic_order": "none"}, "notes_on_the_results": {"notes": ["The remaining notes are on the crystal's structure and ground state.", "Learned potentials relaxed some other structures of this formula and put them higher, and DFT didn't calculate them, so one may still be lower."]}, "run_times": {"this_property": ["The learned potential PET-OMat, first guess at the structure, which DFT may not use (4 atoms): 12 s on 4 vCPUs (AMD EPYC).", "The learned potential PET-OMat, screening and relaxations of candidate slabs, 3 runs (at most 112 atoms): from 14 s (1 face) to 1.8 min (14 faces) on 16 vCPUs, summing to 2.5 min.", "r²SCAN relaxation in a fixed cell, 3 runs (cell with vacuum): from 15 s (16 atoms, 64 k-points, 4 steps) to 75 s (40 atoms, 36 k-points, 5 steps) on 16 vCPUs (Intel Xeon), summing to 2.4 min.", "r²SCAN relaxation in a fixed cell (8 atoms, 121 k-points, cell with vacuum, 4 steps): 25 s on 4 vCPUs (Intel Xeon).", "r²SCAN single point, 4 runs: from 10 s (8 atoms, 1,216 k-points) to 64 s (28 atoms, 96 k-points, cell with vacuum) on 16 vCPUs (Intel Xeon), summing to 2.6 min.", "r²SCAN single point, 4 runs: from 22 s (4 atoms, 2,560 k-points) to 43 s (8 atoms, 256 k-points, cell with vacuum) on 4 vCPUs (Intel Xeon), summing to 2.2 min.", "Together these used 2.2 vCPU-hours.", "These runs were for 4 cuts of its faces together."]}}